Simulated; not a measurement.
{"formula": "Cu4W3MoO16", "space_group": "P1", "property": "orbital make-up of the electronic states", "method": {"name": "r²SCAN+U (U = 3 eV on Cu, 3 eV on W and 2.7 eV on Mo), with Löwdin's projections of the states", "program": "our DFT code", "known_error": "In our tests on eleven compounds of Cr to Ni, VASP's U, which acts on other orbitals than our DFT code's, gave the d states 1 to 9 points more of the valence edge, in one made the lowest empty state another band's, and moved the d states' centre up by up to 0.4 eV and the anion's p down by up to 0.6 in the five where those were compared, while another choice of orbitals often changes a share by 10 to 60% of itself."}, "notes": ["Our DFT code projects the states on free atoms' orbitals, made orthogonal by Löwdin's method, and our own script averages over energy, so counts and shares are approximate.", "A shell's centre is the mean energy of the middle 80% of its filled states, over all its element's atoms, and its marks are the means around their 10% and 90% points. Its count includes its share of the bonds, so a formally empty shell has one too.", "What a shell has below the lowest energy that is counted, as in the 2s bands of N, O and F, is left out, so its count can be short.", "Energies are from the valence-band top, and states are counted down to −12 eV. A shell may have gaps between its marks, so its centre is a mean and needn't be a level. Weight in a distant band can pull a mark far out, and the centre too.", "The U lowers the filled states of the shell that it acts on and raises the empty ones, so these figures depend on its size.", "The shares of the highest filled and the lowest empty state are means over any states that are degenerate with them. Those within 0.3 eV can differ, since a flatter band nearby can outweigh that state.", "The rest of the states lies in shells that aren't named, such as most elements' outer s, or in no orbital, as between the atoms. Most metals' empty p shells aren't projected on, so their neighbours' counts and shares take in part of that weight.", "These states are calculated without spin–orbit coupling, which would split W 5d.", "The remaining notes are on the crystal's structure and ground state.", "In our tests on ten oxides and oxychlorides of divalent Cu, the gap in r²SCAN with a U missed measured ones by 0.4 eV on average, and was from 1.0 too narrow to 0.4 too wide.", "r²SCAN+U can choose the wrong magnetic order, or give one to a crystal that really has none."], "caution": "The crystal's structure or ground state is in some doubt; see the notes after the results.", "values": {"filled_shells": {"Cu 3d": {"electrons_per_atom": 9.1, "centre_eV": -3.25, "lower_mark_eV": -5.6, "upper_mark_eV": -1.2}, "W 5d": {"electrons_per_atom": 3.0, "centre_eV": -4.34, "lower_mark_eV": -6.2, "upper_mark_eV": -1.9}, "Mo 4d": {"electrons_per_atom": 3.3, "centre_eV": -4.38, "lower_mark_eV": -6.1, "upper_mark_eV": -2.0}, "O 2p": {"electrons_per_atom": 4.9, "centre_eV": -2.88, "lower_mark_eV": -5.7, "upper_mark_eV": -0.7}}, "shares_within_0.3_eV_of_the_valence_band_top_percent": {"O 2p": 77, "Cu 3d": 18, "W 5d": 1, "the rest": 3}, "shares_within_0.3_eV_of_the_conduction_band_bottom_percent": {"Cu 3d": 61, "O 2p": 21, "W 5d": 7, "Mo 4d": 5, "the rest": 6}, "shares_of_the_highest_filled_state_percent": {"O 2p": 75, "Cu 3d": 21, "W 5d": 1, "the rest": 2}, "shares_of_the_lowest_empty_state_percent": {"Cu 3d": 56, "O 2p": 21, "W 5d": 11, "Mo 4d": 7, "the rest": 4}}, "structure": {"cell": {"a": 4.876, "b": 7.016, "c": 8.02, "alpha": 102.4, "beta": 92.92, "gamma": 90.35}, "sites": [["Cu", "1a", 0, 0, 0], ["Cu", "1a", 0.0037, 0.4989, 0.4954], ["Cu", "1a", 0.4937, 0.8363, 0.1496], ["Cu", "1a", 0.4946, 0.3366, 0.6469], ["W", "1a", -0.0072, 0.9928, 0.4766], ["W", "1a", 0.5022, 0.8428, 0.6721], ["W", "1a", 0.5031, 0.3438, 0.1739], ["Mo", "1a", -0.0077, 0.4932, 0.974], ["O", "1a", 0.1507, 0.2402, 0.5163], ["O", "1a", 0.1489, 0.7392, 0.0175], ["O", "1a", 0.1947, 0.9812, 0.7275], ["O", "1a", 0.196, 0.4803, 0.2302], ["O", "1a", 0.2949, 0.3549, 0.9222], ["O", "1a", 0.3008, 0.8546, 0.422], ["O", "1a", 0.344, 0.0952, 0.132], ["O", "1a", 0.3439, 0.5952, 0.6324], ["O", "1a", 0.6755, 0.3658, 0.3776], ["O", "1a", 0.6738, 0.5835, 0.1211], ["O", "1a", 0.6752, 0.8669, 0.8754], ["O", "1a", 0.6771, 0.085, 0.6215], ["O", "1a", 0.8164, 0.251, 0.0278], ["O", "1a", 0.8181, 0.751, 0.5276], ["O", "1a", 0.8177, 0.4689, 0.7739], ["O", "1a", 0.8203, 0.9678, 0.2732]], "relaxed_in": "r²SCAN+U (U = 3 eV on Cu, 3 eV on W and 2.7 eV on Mo)", "starting_structure": "a calculated one from the Materials Project"}, "ground_state": {"method": "r²SCAN+U", "program": "our DFT code", "energy_above_hull_meV_per_atom": 0, "magnetic_order": "antiferromagnetic"}, "notes_on_the_results": {"notes": ["The remaining notes are on the crystal's structure and ground state.", "The electrons with a U may settle in several states, and this is the lowest that a search found in this cell."]}, "run_times": {"this_property": ["Our DFT code, r²SCAN+U single point with density of states (48 atoms, 48 k-points, 336-point k-mesh for the density of states, spin-polarised): 11 min on 16 vCPUs (AMD EPYC)."]}}